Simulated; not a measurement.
{"formula": "ScMg5Pd6", "space_group": "P2/m", "property": "plasma frequency and Fermi velocity", "method": {"name": "r²SCAN", "program": "The DFT code and BoltzTraP2 26.3.1", "known_error": "In our tests on 28 metals, its plasma frequencies missed the measured ones by 13% in the median and were mostly too high, most of all in the magnets Fe and FeSn, at 1.7 and 2.6 times the measured."}, "notes": ["BoltzTraP2 interpolated the bands from 6038 irreducible k-points. The sums over the Fermi surface are at 300 K, without spin–orbit coupling. The plasma frequency is Drude's, unscreened. All electrons are taken to have one mean free path λ, which isn't calculated. Correlations that make electrons heavier are left out."], "structure": {"cell": {"a": 4.506, "b": 6.348, "c": 7.097, "beta": 107.76}, "sites": [["Sc", "1a", 0, 0, 0], ["Mg", "1b", 0, 0.5, 0], ["Mg", "2m", 0.331, 0, 0.6604], ["Mg", "2n", 0.3346, 0.5, 0.6682], ["Pd", "2j", 0.5, 0.2497, 0], ["Pd", "4o", 0.1651, 0.2528, 0.3316]], "relaxed_in": "r²SCAN", "starting_structure": "a calculated one from the Alexandria database"}, "values": {"plasma_frequency_eV": 5.74, "rms_fermi_velocity_1e5_m_per_s": 6.99, "resistivity_times_mean_free_path_1e-16_ohm_m2": 11.0, "lowest_plasma_frequency_eV": 5.01, "highest_plasma_frequency_eV": 6.11, "resistivity_times_mean_free_path_along_best_axis_1e-16_ohm_m2": 9.83, "resistivity_times_mean_free_path_along_worst_axis_1e-16_ohm_m2": 13.7}, "ground_state": {"method": "r²SCAN", "program": "dft", "energy_above_hull_meV_per_atom": 2, "magnetic_order": "none"}, "notes_on_the_results": {"notes": ["The plasma frequency is 6.11 eV at 14° from [101], 6.05 at 12° from [10−1] and 5.01 along b, with a root mean square of 5.74. On their own k-mesh, these sums have 0.42 states per eV and atom at the Fermi level.", "The resistivity times λ is 9.83 × 10⁻¹⁶ Ω m² along c, 10.3 normal to the bc plane and 13.7 along b, with a harmonic mean of 11.0."]}, "run_times": {"this_property": ["r²SCAN single point with band energies, 16 runs (12 atoms, 216 k-points): from 15 s (bands at 123 k-points) to 37 s (bands at 1,006 k-points) on 16 vCPUs (AMD EPYC), summing to 7.0 min.", "BoltzTraP2, band interpolation and Boltzmann transport, 4 runs (12 atoms, 7 bands): from 10 s (123 irreducible k-points) to 39 s (2,183 irreducible k-points) on 4 vCPUs (AMD EPYC), summing to 77 s.", "BoltzTraP2, band interpolation and Boltzmann transport (12 atoms, 7 bands, 6,038 irreducible k-points): 93 s on 32 vCPUs (AMD EPYC).", "Together these used 2.8 vCPU-hours."]}}